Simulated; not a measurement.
{"material": "amorphous Si₇₂Ca₁₆P₆Ti₆ oxide", "nominal_atomic_percent": {"Ca": 5.57, "O": 65.16, "P": 2.09, "Si": 25.09, "Ti": 2.09}, "how_its_cells_were_made": "The learned potential PET-MAD-S 1.6 cooled 6 melts of about 100 atoms (starting temperature 4100 to 4500 K) at 91 to 98 K/ps, with its pressure corrected to DFT's, to 45% of their starting temperature, and then to 300 K in a few ps. VASP, in r²SCAN+rVV10 without spin, then relaxed each glass's atoms and volume at 0 K. Springs kept the hot anions from pairing. So fast a quench leaves more disorder than a real glass has, and the composition may really crystallise or unmix.", "cell": "Number 5 of 6. One cell's values scatter about the glass's.", "atoms_in_the_cell": {"Ca": 6, "O": 65, "P": 2, "Si": 25, "Ti": 2}, "structure": {"method": "A learned potential's quench, last relaxed in r²SCAN+rVV10 by our DFT code.", "cubic_cell_side_angstrom": 11.253, "positions_angstrom": {"Ca": [[3.69, 5.18, 1.7], [10.1, 4.76, 6.55], [3.88, 7.41, 9.41], [7.6, 6.82, 8.07], [1.42, 1.51, 5.39], [1.47, 7.09, 0.04]], "O": [[3.86, 7.34, 0.45], [2.26, 4.18, 3.43], [8.57, 2.55, 11.16], [0.85, 10.85, 9.44], [8.13, 2.43, 8.57], [2.01, 3.23, 0.91], [6.16, 8.74, 0.52], [8.72, 8.81, 1.08], [8.36, 8.94, 7.31], [4.63, 10.99, 10.53], [1.85, 8.4, 9.47], [5.86, 6.49, 9.49], [1.58, 3.3, 9.58], [5.44, 1.1, 4.06], [3.61, 7.14, 7.02], [4.0, 2.6, 2.47], [0.23, 5.74, 3.92], [5.15, 7.75, 2.77], [2.92, 0.77, 0.98], [9.57, 11.09, 10.07], [6.83, 10.91, 9.16], [10.63, 9.06, 5.76], [5.46, 4.89, 0.52], [6.35, 9.8, 4.08], [8.05, 8.53, 9.84], [7.31, 4.46, 9.9], [10.64, 8.99, 8.41], [8.97, 0.09, 7.48], [10.84, 3.95, 0.23], [0.93, 10.64, 4.57], [1.04, 8.21, 4.08], [1.79, 8.96, 6.28], [7.86, 0.65, 4.85], [4.08, 8.74, 4.96], [7.56, 6.53, 0.22], [8.55, 3.17, 4.21], [10.08, 2.03, 1.93], [5.79, 11.1, 6.29], [5.5, 0.65, 1.52], [4.02, 9.68, 7.49], [0.63, 3.73, 5.31], [0.31, 1.51, 11.05], [8.72, 4.31, 1.9], [6.79, 5.07, 3.77], [4.84, 5.22, 5.63], [10.83, 7.66, 2.02], [10.7, 1.72, 8.59], [11.12, 8.85, 11.02], [4.65, 0.95, 8.3], [7.45, 5.3, 6.39], [3.97, 9.73, 1.52], [10.71, 10.36, 1.95], [0.45, 5.03, 8.0], [6.65, 2.81, 2.44], [2.37, 5.71, 9.89], [2.23, 5.73, 5.37], [9.43, 2.39, 6.39], [9.75, 6.84, 7.02], [1.95, 6.61, 2.16], [3.07, 4.6, 7.62], [1.45, 1.53, 2.94], [6.15, 1.99, 10.22], [10.34, 1.13, 4.37], [6.3, 7.31, 5.09], [3.16, 0.58, 6.15]], "P": [[0.77, 9.28, 5.15], [1.37, 4.75, 4.47]], "Si": [[5.59, 0.61, 9.56], [8.97, 1.8, 4.93], [10.95, 0.66, 9.81], [6.37, 0.01, 4.82], [7.65, 3.9, 3.07], [7.49, 2.87, 9.99], [5.51, 8.42, 4.21], [4.33, 0.02, 7.02], [0.54, 9.26, 9.53], [9.87, 8.39, 7.09], [9.55, 3.25, 0.97], [6.4, 5.67, 5.27], [2.58, 2.06, 1.89], [4.78, 8.33, 1.28], [7.61, 8.14, 0.09], [3.4, 8.65, 6.41], [0.71, 7.04, 3.0], [10.3, 8.99, 1.19], [0.88, 3.04, 10.99], [6.41, 5.58, 10.72], [3.48, 5.59, 6.43], [4.25, 11.14, 0.82], [5.43, 1.81, 2.62], [9.27, 1.61, 7.81], [1.8, 4.72, 8.75]], "Ti": [[11.02, 0.74, 2.73], [8.42, 10.15, 8.85]]}}, "density": {"method": "The volume that VASP's r²SCAN+rVV10 gave after the learned potential's quench.", "known_error": "It was 4% from the measured density (root mean square) in 45 oxide glasses and dense films.", "g_per_cm3": 2.49}, "thermal_conductivity": {"method": "Calculated by the harmonic theory of Allen and Feldman, in r²SCAN+rVV10 without spin, by our plane-wave PAW DFT code. That relaxed the cell's atoms again at its volume, to 0.003 eV/Å, and found its force constants by perturbation theory, at 500 eV and Γ. They were interpolated to 4×4×4 wavevectors, with the long-ranged forces of the Born charges. A mode's diffusivity sums its couplings to the others by the heat flux, and we gave that sum's delta function a Gaussian's standard deviation of 1.4 meV, which is four spacings of the lower half of the modes. The modes have Bose–Einstein statistics, and the structure is frozen at every temperature. Anharmonicity, the long free paths of sound waves, any electrons' heat and a film's interfaces are left out.", "known_error": "It usually reads low, and it failed its check on films. For about 55 bulk oxide glasses at room temperature, it gave a median 0.8 of the measured value, and 0.65 to 1.1 for eight in ten. About a quarter of those were measured as diffusivities, which we multiplied by our own heat capacities. For 19 oxide and nitride films the median was 0.8 too, but that range was 0.5 to 1.6, and it predicted the changes between one laboratory's films no better than assuming none. In–Zn and In–Ga–Zn oxides read 0.45 to 0.75, and no oxide of Hf or Zr could be checked. Other temperatures are nearly unchecked, and the cold values can be much lower still, as Si₃N₄'s was at 100 K.", "cautions": ["Some of these results are doubtful; see the notes after them."], "at_300_k_w_per_m_k": 0.814, "along_x_y_and_z_at_300_k_w_per_m_k": [0.804, 0.763, 0.876], "by_temperature_w_per_m_k": {"100 K": 0.422, "150 K": 0.576, "200 K": 0.682, "250 K": 0.757, "300 K": 0.814, "400 K": 0.892, "500 K": 0.941, "600 K": 0.973}, "notes_on_the_results": {"cautions": ["In this cell, some interpolated modes away from Γ are imaginary, and are left out."]}}, "dielectric_response": {"method": "Perturbation theory in r²SCAN+rVV10 by our DFT code, on a shifted 2×2×2 mesh, with the ions' part from the harmonic modes at Γ. One soft mode can dominate that part in a cell.", "known_error": "These weren't themselves checked against measurements. In 356 oxide cells both constants were a median 2% above those of a method in VASP, whose static constant erred by about 25% against measured oxides. That one was 1.6 to 1.8 times too high for five of nine films with much La or Zr, and only 0.4 to 0.6 of the four highest measured constants, those of Nb₂O₅, SrTa₂O₆, LaLuO₃ and a bismuth borate.", "electronic_dielectric_constant": 2.44, "static_dielectric_constant": 6.4, "mean_born_charges_e": {"Ca": 2.4, "O": -1.71, "P": 3.52, "Si": 3.27, "Ti": 4.05}}, "run_times": ["r²SCAN+rVV10 relaxation, perturbation theory with a field and Allen–Feldman sums in our DFT code (100 atoms): 440 s on 16 vCPUs (AMD EPYC)."]}